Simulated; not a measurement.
{"title": "HF replacing CH₃ on (*O)₃Si(CH₃), with NH₃ as the proton's relay, on amorphous SiO₂ with 4.1 Si–CH₃ per nm², at site 3", "sort": "exchange of an end group", "process": "chemical etching, by neutral molecules or atoms in a vacuum, with no ions, light or solvent", "equation": "(*O)₃Si(CH₃) + HF(g) + NH₃(g) → (*O)₃SiF + CH₄(g) + NH₃(g)", "notation": "A star marks an atom that is bound to the rest of the solid, a dot a dangling bond, and (g) one molecule or atom in the gas.", "surface": "amorphous SiO₂ with 4.1 Si–CH₃ per nm². The values are those of this slab's site 3 alone, and a glass's other sites can differ widely, even with the same formula.", "molecules": ["HF, hydrogen fluoride", "NH₃, ammonia"], "series": [{"series": "A molecule breaks one of a surface atom's bonds (the etchant: HF; the surface: amorphous SiO₂ with 4.1 Si–CH₃ per nm²; the site: 3; the bond: to CH₃; the atom's end groups: (CH₃); the atom's bonds to the solid: 3)", "what_changes": "the proton's relay", "here": "NH₃"}, {"series": "A molecule breaks one of a surface atom's bonds (the etchant: HF; the proton's relay: NH₃; the atom's end groups: (CH₃); the atom's bonds to the solid: 3; the kind of bond: an end group's)", "what_changes": "the surface and its site", "here": "amorphous SiO₂ with 4.1 Si–CH₃ per nm²; site 3; (*O)₃Si(CH₃); bond to CH₃"}], "method": {"slab": "The slab was cut from a glass that the learned potential PET-MAD-S 1.6 quenched from the melt, and that r²SCAN+rVV10 relaxed to zero stress. Its lower part is held, and the cut bonds there are capped with H or OH. That potential chose which silanols to condense, and annealed the top, and r²SCAN+rVV10 then chose among several forms. CH₃ took the place of every silanol's OH, and one Si bears two. For this record DFT relaxed all but the 34 held atoms of the slab's 113 (Si₂₉C₆H₂₄O₅₄), in a periodic cell of 12.05 by 12.04 Å at 91° (1.45 nm²) that is 27.5 Å high. The cell's sides and the held atoms' places were set beforehand, with our DFT code, another plane-wave PAW code.", "dft": "Plane-wave PAW DFT in VASP 6.6.1, with a cutoff of 500 eV, the Γ point alone, Gaussian smearing of 0.01 eV and a dipole correction. Each gas is one molecule in a box, at the same cutoff. The PAW datasets are VASP's C_GW_new, F_GW_new, H_GW, N_GW_new, O_GW_new and Si, whose projectors are applied in real space on slabs. Structures were converged on r²SCAN+rVV10's own forces, to 0.03 eV/Å unless a doubt says otherwise, by our optimiser, in which a learned potential only chooses the next point. Each energy is then a single point from a fresh start, with its total moment held at a whole number. Where a closed shell on a slab had orbitals that polarise easily, or a narrow gap, a start with opposed moments was tried too, and a triplet if that won, if the gap was narrow or, in r²SCAN+rVV10, if one atom had filled and empty levels close together. A molecule with a small gap was tried at other total moments. Other methods began from r²SCAN+rVV10's moments, and on a slab kept an open shell's total. The lowest state is given, and that search can miss a lower one. The values in HSE06-D3(BJ), rev-vdW-DF2 and RPBE are such single points on r²SCAN+rVV10's structures, and not those methods' own minima or saddles. RPBE has no dispersion term, so can put a state that dispersion binds, as it does a large adsorbed molecule, far too high. Short launches in RPBE start each run, seed its spins, and print the charges of r²SCAN+rVV10's orbitals, which they then hold still. Their energies and forces, of which VASP can warn, aren't used. HSE06's exact exchange is on VASP's coarser grid (PRECFOCK = Fast), which by an estimate puts about 1% of such cases off by 0.02 to 0.05 eV, or over 10% of a small value.", "search": "Paths were searched with the potential PET-MAD (PET-MAD-S 1.6, learned from r²SCAN without spin), with D3(BJ) added. From 1 choice of reacting atoms it relaxed 179 poses with the bonds half made, tried to climb from 26 of them to saddles, and drove the bonds from 16 other starts, and found 17 paths, repeats included. 3 of the lowest paths were then tried in DFT. The record gives one that runs downhill from the gas if there is one, and otherwise the lowest, preferring those without side reactions. Each saddle has a negative curvature in DFT, and was followed down on both sides. A lower path, or another reaction altogether, may exist. Any barrier between the gas and the path's start wasn't searched for in DFT. Beside those counts, a second search from 40 new starts, with another learned potential, offered DFT one further path. The lowest product was also sought by a second search, from new starts. Adsorbed forms were then sought again, by 234 relaxations on PET-MAD, this time also keeping those in which a proton passes to a base. DFT relaxed none of the new forms.", "clusters": "A value “on a cluster” is the slab's in HSE06-D3(BJ), plus the named method's less HSE06-D3(BJ)'s on CH10FNO3Si, which is cut from each structure around the reacting atoms, with H on its 3 cut bonds. A gas is its own cluster. Those runs are PySCF's, all-electron and scalar-relativistic (X2C), with density fitting and no counterpoise correction. The functionals are in x2c-TZVPPall with added diffuse functions, and the VV10 and rVV10 terms are evaluated on densities that were converged without them. CCSD(T) is on restricted Hartree–Fock orbitals in x2c-TZVPPall, with a frozen core, and without the empty natural orbitals that MP2 and HSE06 hardly fill. MP2 adds those orbitals and the step to x2c-QZVPPall with diffuse functions, without extrapolating. Whatever the cluster leaves out, such as most of a molecule's binding by dispersion, stays the hybrid's. As a test of the cut, the change from r²SCAN+rVV10 to HSE06-D3(BJ) in the reaction energy differs by 0.02 eV between cluster and slab, or 1% of that value. In six steps of deposition, ωB97M-V's values on a cluster lay a mean 0.07 eV (6%) from its values on the whole slab in our DFT code, mostly binding more, and 0.19 eV (25%) for one adsorption.", "zero_point_terms": "They are harmonic, from the vibrations of 14 atoms at and around the reacting bonds, with all the others held. DFT's are from central differences of 0.03 Å, which soften the turning of an X–H, so that a free H₂'s or HF's reads up to about 200i cm⁻¹. "}, "known_errors": ["Where 17 saddles from the same search were set against experiments, mostly for small molecules on silicon and metals, r²SCAN+rVV10's energy from the gas was off by 0.38 eV on average (70% of their mean size), and too low in 16. Against seven measured activation energies of eliminations from silanes, halodisilanes and germanes in the gas, r²SCAN+rVV10 with zero-point terms was off by 0.18 eV on average (8%), and missed our mark on the changes between like reactions (0.28 eV off, or about 100% of their mean size). On those molecules ωB97M-V (7%) and CCSD(T) (5%) met our marks. The highest step of one atom's removal didn't predict the measured activation energies of eight whole etches of Si and SiO₂, and missed our mark. Three of those, all by halogens or their atoms, had a stage for which no path to a stable product was found, and the other five were off by 0.8 eV on average (about 80%). These checks, and any counts of repeated searches, are from calculations in our DFT code, another code. The quickest 26 of 28 steps that were searched afresh in both codes had the same sort of outcome, though in one a search found only a part of the path. Their r²SCAN+rVV10 barriers and other energies differed by a mean 0.018 eV (under 2%), and by at most 0.05 eV but for two reaction energies (0.13 and 0.28 eV), whose searches probably found different products. The other 2 weren't compared.", "In a random 44 steps with a whole barrier, a harder search from another seed moved that by a mean 0.04 eV (3%), and lowered no highest saddle by over 0.05 eV, but in two it found only a barrier 0.3 or 0.5 eV (5 or 48%) higher. Of eight with a partial or stray path, it lowered one by 1.05 eV (75% of those barriers' mean). Of 11 with no barrier, it gave a saddle in one. ", "Energies are electronic ones, extrapolated to no smearing, with no zero-point, thermal or entropy terms and no spin–orbit coupling. They hold for this slab and coverage, and the slab's size wasn't varied for this case.", "A lower adsorbed form may still lie nearby. "], "doubts": ["This is one patch of 1.5 nm² of one glass, whose sites differ from each other and from other patches'. It has strained small rings, and hollows about 5 Å deep. Its CH₃ are crowded, so taking one off can also release strain.", "Some of these results are doubtful; see the notes after them."], "reacting_bonds": {"mechanism_searched": "The reacting Si atom gains F, and the C atom from which it parts gains H. The proton goes by way of NH₃, which takes it and gives up one of its own.", "site_and_mechanism": "by a relay", "bonds_to_form": ["Si74–F114", "N116–H115", "C94–H117"], "bonds_to_break": ["F114–H115", "N116–H117", "Si74–C94"]}, "outcome": "One saddle was found on the path.", "values": [{"quantity": "barrier, for a later part of the step", "definition": "The energy of the saddle less that of the adsorbed complex. The path itself starts 0.23 eV above the latter, and no barrier between those two was calculated.", "eV": {"r²SCAN+rVV10": 1.65, "CCSD(T) on a cluster": 1.93, "HSE06-D3(BJ)": 1.9, "rev-vdW-DF2": 1.72, "RPBE": 1.91, "ωB97M-V on a cluster": 1.85}, "agreement": "The slab's 3 methods with dispersion span 0.25 eV, or 15% of r²SCAN+rVV10's value.", "zero_point_term_to_add_eV": {"r²SCAN+rVV10": -0.04}}, {"quantity": "saddle's energy from the gas, for a later part of the step", "definition": "The energy of the saddle less that of the reactants apart. It's negative where the saddle lies below the gas's level.", "eV": {"r²SCAN+rVV10": 0.49, "CCSD(T) on a cluster": 0.91, "HSE06-D3(BJ)": 0.75, "rev-vdW-DF2": 0.59, "RPBE": 1.3, "ωB97M-V on a cluster": 0.78}, "agreement": "The slab's 3 methods with dispersion agree on the sign, and span 0.26 eV, or 53% of r²SCAN+rVV10's value. RPBE, without dispersion, has the same sign as r²SCAN+rVV10.", "zero_point_term_to_add_eV": {"r²SCAN+rVV10": 0.12}}, {"quantity": "reverse barrier, for a part of the step", "definition": "The energy of the saddle less that of the path's end.", "eV": {"r²SCAN+rVV10": 2.51, "CCSD(T) on a cluster": 2.89, "HSE06-D3(BJ)": 2.63, "rev-vdW-DF2": 2.44, "RPBE": 2.92, "ωB97M-V on a cluster": 2.72}, "agreement": "The slab's 3 methods with dispersion span 0.19 eV, or 8% of r²SCAN+rVV10's value.", "zero_point_term_to_add_eV": {"r²SCAN+rVV10": 0.01}}, {"quantity": "adsorption energy", "definition": "The energy of the adsorbed complex less that of the reactants apart. It's negative where the gas binds, before it reacts. Only places near the reacting sites were searched.", "eV": {"r²SCAN+rVV10": -1.16, "CCSD(T) on a cluster": -1.02, "HSE06-D3(BJ)": -1.15, "rev-vdW-DF2": -1.13, "RPBE": -0.61, "ωB97M-V on a cluster": -1.07}, "agreement": "The slab's 3 methods with dispersion agree on the sign, and span 0.03 eV, or 3% of r²SCAN+rVV10's value. RPBE, without dispersion, has the same sign as r²SCAN+rVV10.", "zero_point_term_to_add_eV": {"r²SCAN+rVV10": 0.15}}, {"quantity": "reaction energy", "definition": "The energy of the products apart less that of the reactants apart. It's negative where the step releases energy. The surface after was relaxed from this path's end, and may not be in its lowest form.", "eV": {"r²SCAN+rVV10": -1.71, "CCSD(T) on a cluster": -1.67, "HSE06-D3(BJ)": -1.55, "rev-vdW-DF2": -1.55, "RPBE": -1.69, "ωB97M-V on a cluster": -1.62}, "agreement": "The slab's 3 methods with dispersion agree on the sign, and span 0.16 eV, or 9% of r²SCAN+rVV10's value. RPBE, without dispersion, has the same sign as r²SCAN+rVV10.", "zero_point_term_to_add_eV": {"r²SCAN+rVV10": 0.04}}, {"quantity": "reaction energy before anything leaves", "definition": "The energy of the path's end less that of the reactants apart.", "eV": {"r²SCAN+rVV10": -2.02, "CCSD(T) on a cluster": -1.98, "HSE06-D3(BJ)": -1.89, "rev-vdW-DF2": -1.85, "RPBE": -1.62, "ωB97M-V on a cluster": -1.93}, "agreement": "The slab's 3 methods with dispersion agree on the sign, and span 0.17 eV, or 8% of r²SCAN+rVV10's value. RPBE, without dispersion, has the same sign as r²SCAN+rVV10.", "zero_point_term_to_add_eV": {"r²SCAN+rVV10": 0.11}}, {"quantity": "desorption energy of what leaves", "definition": "The energy of the products apart less that of the path's end. It includes the surface's relaxation afterwards, and no barrier to it was searched for.", "eV": {"r²SCAN+rVV10": 0.31, "CCSD(T) on a cluster": 0.31, "HSE06-D3(BJ)": 0.34, "rev-vdW-DF2": 0.3, "RPBE": -0.06, "ωB97M-V on a cluster": 0.32}, "agreement": "The slab's 3 methods with dispersion agree on the sign, and span 0.04 eV, or 13% of r²SCAN+rVV10's value. RPBE, without dispersion, has the opposite sign to r²SCAN+rVV10.", "zero_point_term_to_add_eV": {"r²SCAN+rVV10": -0.07}}], "notes": ["A separate search over sites and conformers found no product of this equation alone that lies more than 0.05 eV below this path's.", "No rate is given, since the barrier or the vibrations that were calculated don't support one."], "states": {"about": "All of these are r²SCAN+rVV10's, unless a key names another method. An atom's number is its place in the cell, and a bonded neighbour is any atom within about 1.3 times the sum of the covalent radii, which at a saddle can be a mere contact. Energies count from the surface before the step, with any arriving gas far away. An imaginary wavenumber is from DFT's curvature along a direction that the optimiser's model gave, so its size is roughly a lower limit. Stiff vibrations are the harmonic ones above 1300 cm⁻¹, of the atoms around the reacting bonds alone. A slab's gap and edges are those of the whole thin slab at its k-points, surface states and underside included, so they aren't the material's own. Where a molecule has no bound empty level, its LUMO is a state of its box. The dipole is the whole cell's, and is positive where its positive end is on top. Bader's charges are from VASP's smooth valence density, in basins that critic2 found, and in tests lay up to 0.23 e from those of our DFT code (about 6% of Si's, and 10% of H's). ", "in_order": [{"state": "the surface before the step", "is": "a minimum", "lengths_Å": {"Si74–C94": 1.84}, "stiff_vibrations_per_cm": [1444, 1447, 3038, 3106, 3179], "bonded_neighbours_Å": {"Si74": "O77 1.61, O78 1.64, O63 1.66, C94 1.84", "C94": "H95 1.09, H96 1.09, H97 1.09, Si74 1.84"}, "bader_charges_e": {"Si74": 3.12, "C94": -0.75}, "gap_eV": {"r²SCAN+rVV10": 6.14, "HSE06-D3(BJ)": 6.96}, "band_edges_from_the_vacuum_eV": {"r²SCAN+rVV10": {"highest_filled": -7.25, "lowest_empty": -1.11}, "HSE06-D3(BJ)": {"highest_filled": -7.94, "lowest_empty": -0.98}}, "dipole_e_Å": 0.11}, {"state": "the first arriving gas", "is": "a molecule of HF", "lengths_Å": {"F114–H115": 0.92}, "stiff_vibrations_per_cm": [4055], "bonded_neighbours_Å": {"F114": "H115 0.92", "H115": "F114 0.92"}, "bader_charges_e": {"F114": -0.77, "H115": 0.77}, "homo_lumo_gap_eV": {"r²SCAN+rVV10": 9.72, "HSE06-D3(BJ)": 10.73}}, {"state": "the second arriving gas", "is": "a molecule of NH₃", "lengths_Å": {"N116–H117": 1.01}, "stiff_vibrations_per_cm": [1663, 1665, 3449, 3570, 3574], "bonded_neighbours_Å": {"N116": "H118 1.01, H117 1.01, H119 1.01", "H117": "N116 1.01"}, "bader_charges_e": {"N116": -1.23, "H117": 0.41}, "homo_lumo_gap_eV": {"r²SCAN+rVV10": 6.21, "HSE06-D3(BJ)": 6.75}}, {"state": "the adsorbed complex", "is": "a minimum off the path, the lowest that was found with the gas whole, which may lie at another site", "energy_eV": -1.16, "lengths_Å": {"N116–H115": 1.53, "F114–H115": 1.0, "N116–H117": 1.01, "H119–O77": 2.19, "H118–O53": 2.31}, "bonded_neighbours_Å": {"O53": "Si52 1.65, Si41 1.65", "O77": "Si69 1.62, Si74 1.62", "F114": "H115 1.00", "H115": "F114 1.00", "N116": "H117 1.01, H118 1.02, H119 1.02", "H117": "N116 1.01", "H118": "N116 1.02", "H119": "N116 1.02"}, "bader_charges_e": {"O53": -1.63, "O77": -1.63, "F114": -0.83, "H115": 0.72, "N116": -1.29, "H117": 0.43, "H118": 0.48, "H119": 0.48, "sum over the atoms from the gas": -0.01}, "gap_eV": {"r²SCAN+rVV10": 5.9, "HSE06-D3(BJ)": 6.77}, "dipole_e_Å": -0.1}, {"state": "the path's start", "is": "a minimum", "energy_eV": -0.93, "lengths_Å": {"Si74–F114": 1.86, "N116–H115": 1.1, "C94–H117": 5.06, "F114–H115": 1.37, "N116–H117": 1.02, "Si74–C94": 1.87}}, {"state": "the saddle", "is": "a saddle", "energy_eV": 0.49, "lengths_Å": {"Si74–F114": 1.64, "N116–H115": 1.02, "C94–H117": 1.52, "F114–H115": 2.39, "N116–H117": 1.21, "Si74–C94": 2.25}, "angles_deg": {"H115–F114–Si74": 98, "C94–Si74–F114": 81, "F114–H115–N116": 107, "H117–N116–H115": 105, "N116–H117–C94": 171, "Si74–C94–H117": 74}, "imaginary_wavenumber_per_cm": 721, "bonded_neighbours_Å": {"Si74": "O77 1.63, O78 1.67, O63 1.72, F114 1.64, C94 2.25", "C94": "H95 1.09, H97 1.09, H96 1.10, Si74 2.25", "F114": "Si74 1.64", "H115": "N116 1.02", "N116": "H119 1.01, H115 1.02, H118 1.02, H117 1.21", "H117": "N116 1.21"}, "bader_charges_e": {"Si74": 3.19, "C94": -0.5, "F114": -0.86, "H115": 0.51, "N116": -1.27, "H117": 0.49}, "gap_eV": {"r²SCAN+rVV10": 5.01, "HSE06-D3(BJ)": 5.37}, "dipole_e_Å": 0.79}, {"state": "the path's end", "is": "a minimum", "energy_eV": -2.02, "lengths_Å": {"Si74–F114": 1.58, "N116–H115": 1.02, "C94–H117": 1.09, "F114–H115": 3.39, "N116–H117": 2.55, "Si74–C94": 4.07}, "bonded_neighbours_Å": {"Si74": "F114 1.58, O77 1.60, O78 1.62, O63 1.64", "C94": "H96 1.09, H95 1.09, H117 1.09, H97 1.09", "F114": "Si74 1.58", "H115": "N116 1.02", "N116": "H119 1.01, H118 1.01, H115 1.02", "H117": "C94 1.09"}, "bader_charges_e": {"Si74": 3.25, "C94": 0.02, "F114": -0.84, "H115": 0.42, "N116": -1.27, "H117": 0.06}, "gap_eV": {"r²SCAN+rVV10": 4.85, "HSE06-D3(BJ)": 5.84}, "dipole_e_Å": -0.19}, {"state": "the surface after the step", "is": "a minimum", "lengths_Å": {"Si74–F114": 1.58}, "bonded_neighbours_Å": {"Si74": "F114 1.58, O77 1.60, O78 1.62, O63 1.64", "F114": "Si74 1.58"}, "bader_charges_e": {"Si74": 3.25, "F114": -0.84}, "gap_eV": {"r²SCAN+rVV10": 5.99, "HSE06-D3(BJ)": 6.85}, "band_edges_from_the_vacuum_eV": {"r²SCAN+rVV10": {"highest_filled": -7.38, "lowest_empty": -1.38}, "HSE06-D3(BJ)": {"highest_filled": -8.07, "lowest_empty": -1.22}}, "dipole_e_Å": -0.12}, {"state": "the first leaving gas", "is": "a molecule of CH₄", "lengths_Å": {"C94–H117": 1.09}, "bonded_neighbours_Å": {"C94": "H96 1.09, H117 1.09, H97 1.09, H95 1.09", "H117": "C94 1.09"}, "bader_charges_e": {"C94": 0.06, "H117": 0.01}, "homo_lumo_gap_eV": {"r²SCAN+rVV10": 9.68, "HSE06-D3(BJ)": 10.15}}, {"state": "the second leaving gas", "is": "a molecule of NH₃", "lengths_Å": {"N116–H115": 1.01}, "stiff_vibrations_per_cm": [1662, 1664, 3447, 3568, 3571], "bonded_neighbours_Å": {"H115": "N116 1.01", "N116": "H119 1.01, H115 1.01, H118 1.01"}, "bader_charges_e": {"H115": 0.41, "N116": -1.22}, "homo_lumo_gap_eV": {"r²SCAN+rVV10": 6.21, "HSE06-D3(BJ)": 6.75}}]}, "structures": {"about": "Positions in Å of the reacting groups and the atoms that hold them, with the vacuum along +z. The minima and saddles are r²SCAN+rVV10's. The slab is periodic in its plane, so two bonded atoms may be printed a cell apart.", "the path's start": "O63 7.06 2.73 13.51; Si74 7.20 1.97 15.02; O77 6.12 0.73 15.06; O78 8.57 0.91 14.64; C94 7.86 2.51 16.69; H95 8.88 2.19 16.88; H96 7.75 3.58 16.88; H97 7.20 2.00 17.41; F114 5.77 3.09 15.47; H115 4.53 2.66 15.07; N116 3.53 2.29 14.78; H117 2.92 2.27 15.59; H118 3.62 1.34 14.41; H119 3.11 2.87 14.06", "the saddle": "O63 7.05 2.66 13.51; Si74 7.30 1.89 15.03; O77 6.11 0.78 14.94; O78 8.69 1.04 14.71; C94 7.88 1.45 17.16; H95 8.78 2.03 16.92; H96 7.61 1.87 18.14; H97 8.21 0.42 17.30; F114 6.70 3.24 15.76; H115 4.82 2.22 16.81; N116 5.16 1.39 17.28; H117 6.36 1.42 17.12; H118 4.79 0.58 16.78; H119 4.87 1.39 18.25", "the path's end": "O63 7.05 2.71 13.50; Si74 7.38 1.80 14.82; O77 6.23 0.70 14.99; O78 8.78 0.98 14.84; C94 8.64 0.07 18.29; H95 8.89 0.97 17.73; H96 8.89 0.22 19.34; H97 9.21 -0.77 17.90; F114 7.30 2.76 16.07; H115 5.05 0.57 17.36; N116 5.05 -0.32 17.85; H117 7.57 -0.14 18.20; H118 4.50 -0.94 17.27; H119 4.53 -0.18 18.71"}, "notes_on_the_results": {"doubts": ["At the path's start F114–H115 parted already. No saddle was located for that, and one may lie higher."]}, "run_times": ["search for the step's paths with the learned potential PET-MAD and D3(BJ) (119 atoms): 7,231 s on 16 vCPUs (AMD EPYC).", "starts for a second search with the learned potential PET-MAD and D3(BJ) (119 atoms): 700 s on 8 vCPUs (AMD EPYC).", "searches for saddles and their ends with a learned potential, and not DFT (119 atoms): 300 s on one shared H100.", "single points on a second search's paths with the learned potential PET-MAD and D3(BJ) (119 atoms): 86 s on 4 vCPUs (AMD EPYC).", "search for the lowest product with the learned potential PET-MAD and D3(BJ), 2 runs (115 to 119 atoms): 328 to 406 s each on 16 vCPUs (AMD EPYC).", "first guesses at the step's saddles with the learned potential PET-MAD and D3(BJ) (115 atoms): 493 s on 16 vCPUs (AMD EPYC).", "relaxations with a learned potential, and not DFT (110 atoms): 25 s on one shared H100.", "checks of the proposed structures with the learned potential PET-MAD and D3(BJ) (115 atoms): 43 s on 8 vCPUs (Intel Xeon).", "search for adsorbed complexes with the learned potential PET-MAD and D3(BJ), 2 runs (119 atoms): 644 to 774 s each on 16 vCPUs (AMD EPYC).", "single points of a molecule or a capped cluster in HSE06-D3(BJ), ωB97M-V, r²SCAN+rVV10, in a triple-zeta basis, in PySCF, 9 runs (2 to 17 atoms): 9 to 86 s each on 8 vCPUs (AMD EPYC, Intel Xeon).", "CCSD(T) of a molecule or a capped cluster in a triple-zeta basis, with MP2 in a quadruple-zeta one, in PySCF, 6 runs (2 to 11 atoms): 7 to 57 s each on 8 vCPUs (AMD EPYC).", "CCSD(T) of a molecule or a capped cluster in a triple-zeta basis, with MP2 in a quadruple-zeta one, in PySCF, 3 runs (17 atoms): 174 to 259 s each on 16 vCPUs (AMD EPYC)."]}